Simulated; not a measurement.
{"formula": "TaNb3In", "space_group": "C2/m", "property": "optical response and colour of a metal", "method": {"name": "r²SCAN", "program": "dft", "known_error": "In our tests on 21 metals, its reflectance near 633 nm missed the measured one by 4 percentage points in the median, but by 19 to 28 in copper, TiN and AuAl₂, and in an earlier test by 38 in VN."}, "notes": ["The spectrum is that of independent particles, without local fields or spin–orbit coupling. The free electrons' damping isn't calculated, but taken as 0.1 eV. The transitions between bands are smeared by 0.1 eV, and their lifetimes, which would smooth peaks and dips, are left out.", "A reflectance is a flat surface's at normal incidence, and the colour is that of its mirror reflection in daylight. They and ε are means over polarisations. The film is free-standing and has that mean ε, and the sunlight is AM1.5G. The sphere is far smaller than the wavelength, and a value for a range is a mean over photon energy.", "The lowest plasmon is taken as the first energy at which ε₁ rises through zero with an ε₂ under 2, or under 5 if that zero is sharp. The strongest peak of energy loss can lie far higher. Over 8 eV ε₁ often grazes zero, so the plasmon can be many eV wide, and another zero could have counted. Its energy hasn't been tested against measurement."], "structure": {"cell": {"a": 14.371, "b": 4.761, "c": 5.753, "beta": 107.82}, "sites": [["Ta", "4i", 0.2091, 0, 0.3083], ["Nb", "4i", 0.2072, 0, 0.8042], ["Nb", "4i", 0.3946, 0, 0.1106], ["Nb", "4i", 0.3976, 0, 0.6143], ["In", "2a", 0, 0, 0], ["In", "2c", 0, 0, 0.5]], "relaxed_in": "r²SCAN", "starting_structure": "a calculated one from the Alexandria database"}, "values": {"unscreened_plasma_energy_of_free_electrons_eV": 3.31, "least_unscreened_plasma_energy_over_polarisations_eV": 3.1, "polarisation_of_plasmon_and_onset": "in the direction in which the crystal conducts best", "lowest_plasmon_eV": 19.53, "interband_onset_eV": null, "reflectance_percent": {"450 nm": 53, "550 nm": 58, "633 nm": 59, "650 nm": 60}, "permittivity_at_633_nm": {"ε1": -1.4, "ε2": 28}, "interband_ε2": {"0.5 eV": 98, "0.75 eV": 65, "1 eV": 48, "1.25 eV": 36, "1.5 eV": 33, "2 eV": 27, "3 eV": 19, "5 eV": 14}, "plasmonic_quality_−ε1/ε2_at_633_nm": 0.05, "colour_CIELAB": {"L*": 80, "a*": 0, "b*": 4, "C*": 4}, "sunlight_absorbed_by_an_opaque_piece_percent": 39, "daylight_through_a_10_nm_film_percent": 18, "width_of_hyperbolic_range_eV": 0.0, "absorption_of_a_small_sphere_in_water_um2_per_um3": {"400 to 700 nm": 12, "700 to 1350 nm": 4.0}, "mean_interband_ε2_from_800_to_2500_nm": 53}, "ground_state": {"method": "r²SCAN", "program": "dft", "energy_above_hull_meV_per_atom": 57, "magnetic_order": "none"}, "notes_on_the_results": {"notes": ["The free electrons' plasma energy is 3.31 eV (3.6 at 3° from c, 3.3 along b and 3.1 nearly perpendicular to the bc plane). The plasmon is given for light polarised in the direction in which the crystal conducts best. That polarisation's ε₁ first rises through zero at 1.22 eV, but with an ε₂ of 33 that is too damped to count as a plasmon. The lowest zero that is sharp, or has little loss, is the plasmon at 19.53 eV.", "For light polarised in the direction in which the crystal conducts best, the ε₂ of the transitions between bands is already over 1 at 0.3 eV, the lowest energy that is looked at, so no onset is given. A clear window, in which it stays under 1 just above the plasmon, is looked for only where the plasmon lies under 5 eV.", "At 633 nm, by axis, ε is −4.8 + 33i nearly perpendicular to the bc plane, −1.1 + 23i along b and 1.9 + 27i at 7° from c. Depending on the polarisation, the reflectance runs from 57 to 64%, a contrast of 7 points.", "The absorption of a small sphere of it in water has no strong, clear peak between 0.5 and 5 eV, but rises to 38 μm² per μm³ by 5 eV. The sphere's plasmon needs ε₁ near −3.5 and a small ε₂.", "From 0.81 eV to 3.72 eV, ε₁ is negative for one polarisation and positive for another, and that is the widest of several such stretches. But to count as hyperbolic it has to be larger in size than ε₂ in both, and no such range is 0.05 eV wide. Within that stretch it comes nearest at 1.12 eV, where ε is −22 + 45i along b and 9.7 + 45i at 40° from a."]}, "run_times": {"this_property": ["r²SCAN single point with independent-particle optics (10 atoms, 360 k-points, 162 bands, k·p interpolation between the k-points): 61 s on 16 vCPUs (AMD EPYC)."]}}